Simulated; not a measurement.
{"material": "amorphous SiO₂/largely crystalline HfO₂ with an oxide layer of 50% La and 50% Ta", "family": "dipole layers between amorphous silica and largely crystalline hafnia", "design": {"dopant": "La", "codopant": "Ta", "share": 50}, "added_cations_1e14_per_cm2": {"La": 3.63, "Ta": 3.63}, "method": "Learned potentials made this structure. NEP89 quenched the two films, and PET-MAD relaxed them, and then, with every mass set to 25 u, melted the middle of the stack at 5000 K, held it at 3200 K for 4.5 ps, cooled it to 1400 K in 9 ps and then to 100 K, and relaxed it. r²SCAN at 500 eV (PAW, Γ point, dipole correction) then relaxed it for up to 12 steps, towards 0.12 eV/Å. Atoms tagged 0 stayed where the potentials put them, and those tagged 2 moved as one body. The undoped stacks' and crystalline oxides' values were calculated beforehand in the DFT code, with the same PAW files. A threshold shift is the vacuum step of a blank, which is the same stack with a layer of HfO₂, less this stack's.", "check_against_measurements": "This method missed its check: for six elements, differences between mean shifts were 0.32 V off, where 0.25 was allowed and predicting no change gives 0.44. That supports a large change's direction, and not its size. The other quantities are unchecked.", "limits": "There is no silicon channel, gate metal or fixed charge, and the layer was put at the interface by hand. The potentials have no explicit long-range electrostatics. PET-MAD's energies favour large dipoles more than r²SCAN's do, so it probably exaggerates differences between layers. The slab's free faces can set its gap. The melt's height is fixed by an assumed volume for each oxide, which the added thickness mostly repeats.", "note": "This is one small glass. Its step scatters from glass to glass by 0.6 to 1.2 V, depending on the layer, so only the mean of many is a prediction. A state's shares are as the DFT code divides it among the atoms, and another division would give other shares.", "zero_of_the_shifts": "The blank only adds HfO₂ to HfO₂, which should shift nothing, yet its vacuum step lies 0.26 ± 0.05 V from that of the stack with no layer, for an unknown cause. So the zero of these shifts is unsure by about that much, and those from the blank were mostly more negative than the measured ones.", "threshold_shift_of_all_cells_V": {"mean": -0.384, "standard_error": 0.066, "cells": 128, "mean_from_the_stack_with_no_layer": -0.119}, "r2SCAN": {"vacuum_step_hafnia_less_silica_eV": -1.65, "slab_gap_eV": 4.074, "highest_filled_state_shares": {"O": 0.91, "Si": 0.03, "Hf": 0.0, "La": 0.06, "Ta": 0.0}, "lowest_empty_state_shares": {"O": 0.32, "Si": 0.01, "Hf": 0.04, "La": 0.09, "Ta": 0.54}, "threshold_shift_V": 0.025, "largest_force_left_eV_per_angstrom": 0.087, "dopants": {"La": {"effective_coordination_number": 4.18, "oxygen_bond_angstrom": 2.364, "share_of_its_oxygens_on_Si": 0.25, "share_of_its_oxygens_on_Hf": 0.31}, "Ta": {"effective_coordination_number": 5.03, "oxygen_bond_angstrom": 1.942, "share_of_its_oxygens_on_Si": 0.17, "share_of_its_oxygens_on_Hf": 0.5}}, "Si_O_Si_bridges": 45, "oxygens_on_one_Si": 6, "O_O_bonds": 0}, "structure_from_the_learned_potentials": {"cell_angstrom": [10.5, 10.5, 30.0], "elements": "O Si O O O O O O O O O O O Si Si Si O O Si Si O O O O Si Si O Si Si O Si O Si O O O O Si O Si Si O O O Si O O O O O Si O O O O O O O Si O Si O Si O O Si Si Si Si O O O O Hf O O O Hf O O O Hf O O Hf O O Hf Hf O O Hf O O O O Hf O O O O Hf Hf O Hf O Hf Hf O Hf O O O Hf O O Hf O O Hf O O O Hf Hf O Hf O O O O Hf Hf O O Hf O O O O O Hf O O O La La O O O Ta O O O Ta Ta O La O O O O O O O Ta O La", "tags": "100110001110111100110010000011100110110001111101011010011110000111001100121121222111221122211111122121222221211212221121221121112212211221112221111111111111111111111111", "positions_angstrom": [[5.995, 9.579, 13.756], [8.002, 7.991, 6.23], [7.133, 3.147, 7.601], [8.036, 6.451, 9.579], [1.252, 6.342, 10.774], [8.863, 3.274, 5.693], [6.727, 7.056, 5.844], [1.797, 2.548, 8.68], [10.273, 7.625, 12.436], [5.986, 5.63, 10.659], [9.57, 10.211, 12.265], [3.029, 1.208, 6.766], [0.164, 0.337, 16.265], [5.366, 10.473, 12.494], [9.701, 3.603, 11.859], [7.265, 8.499, 13.938], [7.755, 9.486, 5.568], [6.931, 1.698, 5.344], [4.936, 4.896, 11.623], [2.504, 0.438, 13.75], [6.109, 5.636, 7.976], [7.339, 0.576, 7.705], [10.316, 3.541, 10.356], [2.779, 5.827, 8.582], [5.842, 5.8, 6.389], [6.678, 1.872, 8.472], [9.803, 2.257, 8.149], [6.895, 0.259, 6.146], [4.543, 8.867, 9.705], [4.952, 5.439, 13.106], [0.722, 6.302, 12.328], [10.271, 7.116, 8.361], [10.006, 3.238, 6.83], [1.596, 0.287, 12.438], [5.397, 3.331, 11.571], [5.298, 10.439, 6.148], [3.499, 5.169, 10.937], [6.775, 2.508, 11.486], [10.113, 4.796, 7.276], [2.876, 5.554, 6.982], [8.895, 7.682, 9.02], [7.129, 2.03, 9.983], [8.074, 3.372, 11.984], [4.968, 9.766, 11.056], [9.243, 8.68, 11.825], [10.262, 2.242, 12.642], [8.03, 8.326, 7.815], [0.717, 3.073, 17.049], [1.516, 6.285, 6.397], [4.037, 0.54, 13.236], [0.176, 0.82, 11.914], [4.183, 9.732, 8.314], [6.486, 1.13, 12.302], [0.881, 2.665, 6.181], [4.234, 6.1, 6.258], [9.214, 8.709, 10.208], [2.138, 7.275, 19.074], [3.341, 7.856, 10.149], [2.718, 6.326, 10.11], [3.01, 3.944, 6.789], [10.464, 6.344, 6.938], [6.355, 4.455, 5.574], [4.367, 0.51, 7.352], [10.236, 4.973, 12.498], [0.313, 1.02, 10.312], [6.435, 6.412, 9.362], [2.219, 2.569, 7.1], [7.271, 3.165, 5.988], [0.337, 2.347, 9.388], [5.797, 7.91, 9.339], [9.401, 7.14, 5.931], [5.075, 1.674, 8.254], [7.404, 9.968, 20.615], [9.154, 10.076, 24.228], [3.866, 9.942, 20.54], [0.367, 9.908, 20.672], [5.654, 8.612, 22.834], [9.175, 5.836, 20.542], [2.154, 0.835, 22.648], [2.155, 3.361, 22.836], [7.405, 0.869, 24.604], [7.372, 8.465, 19.23], [2.154, 4.475, 19.08], [7.608, 8.468, 17.177], [7.403, 7.494, 23.124], [3.903, 6.12, 24.595], [2.143, 1.988, 19.183], [3.815, 3.275, 19.477], [2.155, 10.078, 24.229], [3.906, 8.928, 24.655], [9.152, 0.83, 22.645], [5.653, 0.603, 20.435], [7.395, 1.959, 20.954], [5.623, 4.407, 18.9], [3.012, 0.842, 16.725], [7.372, 7.231, 20.952], [7.527, 3.261, 19.336], [3.905, 0.87, 24.599], [2.155, 8.61, 22.837], [5.637, 9.742, 18.75], [5.655, 6.086, 22.643], [2.142, 5.872, 20.555], [3.904, 2.245, 23.128], [9.154, 3.356, 22.839], [5.654, 4.829, 24.224], [7.401, 3.68, 24.654], [3.903, 7.496, 23.126], [0.432, 3.285, 19.315], [7.403, 8.928, 24.651], [3.892, 8.432, 19.154], [3.974, 1.925, 21.001], [0.406, 3.677, 24.654], [9.216, 4.489, 18.963], [5.655, 10.079, 24.228], [9.156, 8.607, 22.836], [0.402, 6.118, 24.604], [9.166, 0.604, 20.487], [5.639, 7.223, 18.982], [9.158, 6.079, 22.643], [2.104, 0.551, 20.528], [2.149, 6.084, 22.645], [3.905, 3.679, 24.654], [0.398, 4.694, 20.823], [0.365, 8.416, 19.229], [0.404, 7.49, 23.129], [3.931, 7.249, 20.933], [5.654, 5.865, 20.522], [0.383, 7.214, 20.961], [0.405, 8.927, 24.656], [7.404, 6.121, 24.596], [5.702, 1.936, 18.878], [2.154, 4.828, 24.227], [7.403, 2.242, 23.13], [9.026, 4.66, 15.282], [3.935, 4.741, 20.856], [0.405, 2.242, 23.128], [5.654, 3.362, 22.834], [9.121, 7.21, 19.031], [7.4, 4.718, 20.74], [0.365, 1.959, 20.984], [5.657, 0.836, 22.647], [9.154, 4.827, 24.228], [0.402, 0.867, 24.6], [9.193, 1.986, 19.028], [8.546, 9.074, 14.834], [7.821, 6.079, 16.322], [5.503, 10.448, 16.47], [5.569, 5.128, 16.023], [6.626, 7.275, 14.715], [2.039, 1.8, 14.511], [5.618, 3.52, 16.863], [2.324, 9.651, 14.751], [0.384, 8.499, 17.069], [1.99, 9.794, 18.735], [9.081, 9.711, 16.607], [2.336, 2.756, 16.165], [2.736, 4.311, 15.333], [3.755, 6.313, 14.664], [5.558, 2.105, 15.684], [7.922, 0.654, 16.509], [3.576, 8.664, 16.988], [9.187, 9.77, 18.729], [3.778, 3.216, 17.422], [7.486, 3.474, 17.242], [1.892, 6.399, 13.401], [1.956, 9.74, 16.678], [7.777, 8.316, 12.412], [9.26, 2.609, 15.703]]}, "structure_after_r2SCAN": {"cell_angstrom": [10.5, 10.5, 30.0], "elements": "O Si O O O O O O O O O O O Si Si Si O O Si Si O O O O Si Si O Si Si O Si O Si O O O O Si O Si Si O O O Si O O O O O Si O O O O O O O Si O Si O Si O O Si Si Si Si O O O O Hf O O O Hf O O O Hf O O Hf O O Hf Hf O O Hf O O O O Hf O O O O Hf Hf O Hf O Hf Hf O Hf O O O Hf O O Hf O O Hf O O O Hf Hf O Hf O O O O Hf Hf O O Hf O O O O O Hf O O O La La O O O Ta O O O Ta Ta O La O O O O O O O Ta O La", "tags": "100110001110111100110010000011100110110001111101011010011110000111001100121121222111221122211111122121222221211212221121221121112212211221112221111111111111111111111111", "positions_angstrom": [[5.992, 9.561, 13.683], [8.002, 7.991, 6.23], [7.133, 3.147, 7.601], [8.025, 6.463, 9.595], [1.218, 6.395, 10.743], [8.863, 3.274, 5.693], [6.727, 7.056, 5.844], [1.797, 2.548, 8.68], [10.212, 7.629, 12.438], [5.924, 5.681, 10.666], [9.455, 10.209, 12.254], [3.029, 1.208, 6.766], [0.094, 0.057, 16.09], [5.347, 10.475, 12.443], [9.666, 3.595, 11.841], [7.16, 8.375, 13.797], [7.755, 9.486, 5.568], [6.931, 1.698, 5.344], [4.881, 4.863, 11.576], [2.443, 0.297, 13.635], [6.109, 5.636, 7.976], [7.339, 0.576, 7.705], [10.32, 3.528, 10.355], [2.779, 5.827, 8.582], [5.842, 5.8, 6.389], [6.678, 1.872, 8.472], [9.803, 2.257, 8.149], [6.895, 0.259, 6.146], [4.55, 8.862, 9.682], [4.878, 5.288, 13.094], [0.662, 6.311, 12.281], [10.271, 7.116, 8.361], [10.006, 3.238, 6.83], [1.508, 0.18, 12.341], [5.359, 3.31, 11.417], [5.298, 10.439, 6.148], [3.435, 5.159, 10.927], [6.748, 2.507, 11.443], [10.113, 4.796, 7.276], [2.876, 5.554, 6.982], [8.895, 7.682, 9.02], [7.156, 1.976, 9.976], [8.037, 3.379, 11.944], [4.998, 9.775, 11.004], [9.182, 8.667, 11.795], [10.206, 2.209, 12.613], [8.03, 8.326, 7.815], [0.565, 2.816, 16.92], [1.516, 6.285, 6.397], [3.975, 0.462, 13.148], [0.096, 0.781, 11.868], [4.183, 9.732, 8.314], [6.443, 1.164, 12.313], [0.881, 2.665, 6.181], [4.234, 6.1, 6.258], [9.234, 8.724, 10.184], [2.054, 6.983, 18.882], [3.356, 7.852, 10.154], [2.694, 6.34, 10.102], [3.01, 3.944, 6.789], [10.464, 6.344, 6.938], [6.355, 4.455, 5.574], [4.367, 0.51, 7.352], [10.182, 4.986, 12.442], [0.247, 1.0, 10.276], [6.425, 6.421, 9.36], [2.219, 2.569, 7.1], [7.271, 3.165, 5.988], [0.333, 2.341, 9.38], [5.801, 7.919, 9.298], [9.401, 7.14, 5.931], [5.075, 1.674, 8.254], [7.32, 9.659, 20.433], [9.067, 9.756, 24.043], [3.777, 9.639, 20.35], [0.283, 9.602, 20.5], [5.567, 8.293, 22.65], [9.09, 5.536, 20.363], [2.067, 0.516, 22.463], [2.068, 3.041, 22.651], [7.318, 0.55, 24.419], [7.284, 8.15, 19.056], [2.071, 4.184, 18.899], [7.556, 8.152, 17.011], [7.316, 7.174, 22.939], [3.816, 5.801, 24.411], [2.061, 1.699, 19.004], [3.725, 2.983, 19.314], [2.068, 9.758, 24.044], [3.818, 8.608, 24.471], [9.065, 0.51, 22.46], [5.574, 0.301, 20.244], [7.298, 1.652, 20.772], [5.539, 4.096, 18.748], [2.908, 0.607, 16.586], [7.281, 6.924, 20.771], [7.452, 2.967, 19.167], [3.818, 0.55, 24.414], [2.068, 8.291, 22.652], [5.555, 9.433, 18.582], [5.568, 5.767, 22.458], [2.057, 5.577, 20.366], [3.817, 1.926, 22.944], [9.067, 3.036, 22.655], [5.568, 4.51, 24.04], [7.314, 3.36, 24.47], [3.816, 7.177, 22.941], [0.337, 2.992, 19.151], [7.316, 8.608, 24.466], [3.811, 8.132, 18.965], [3.902, 1.617, 20.814], [0.319, 3.357, 24.47], [9.132, 4.192, 18.814], [5.568, 9.759, 24.043], [9.069, 8.287, 22.652], [0.315, 5.798, 24.42], [9.08, 0.297, 20.306], [5.551, 6.91, 18.793], [9.071, 5.76, 22.459], [2.016, 0.25, 20.338], [2.062, 5.765, 22.461], [3.818, 3.36, 24.469], [0.32, 4.396, 20.654], [0.283, 8.118, 19.051], [0.317, 7.171, 22.945], [3.843, 6.949, 20.742], [5.567, 5.555, 20.34], [0.307, 6.911, 20.779], [0.318, 8.607, 24.471], [7.317, 5.801, 24.411], [5.638, 1.618, 18.669], [2.067, 4.509, 24.043], [7.316, 1.923, 22.945], [8.868, 4.334, 14.984], [3.845, 4.44, 20.69], [0.318, 1.922, 22.944], [5.567, 3.042, 22.649], [9.044, 6.922, 18.871], [7.311, 4.415, 20.575], [0.281, 1.648, 20.803], [5.57, 0.516, 22.462], [9.068, 4.508, 24.043], [0.315, 0.548, 24.415], [9.105, 1.687, 18.86], [8.494, 8.793, 14.689], [7.716, 5.828, 15.986], [5.429, 10.214, 16.332], [5.493, 4.886, 15.877], [6.431, 7.176, 14.536], [1.952, 1.641, 14.412], [5.553, 3.269, 16.706], [2.291, 9.473, 14.582], [0.29, 8.23, 16.904], [1.9, 9.517, 18.556], [9.022, 9.41, 16.466], [2.219, 2.568, 16.07], [2.561, 4.159, 15.302], [3.65, 6.173, 14.643], [5.5, 1.869, 15.514], [7.85, 0.355, 16.364], [3.485, 8.39, 16.8], [9.104, 9.484, 18.563], [3.719, 2.95, 17.265], [7.422, 3.234, 17.075], [1.825, 6.364, 13.36], [1.867, 9.515, 16.503], [7.688, 8.239, 12.273], [9.156, 2.301, 15.507]]}, "run_times": ["melt and quench of 2 cells with the learned potential PET-MAD, 64 runs (168 atoms): 2,310 to 6,753 s each on 4 vCPUs (AMD EPYC, Intel Xeon).", "r²SCAN relaxation, 128 runs (168 atoms): 128 to 709 s each on 16 vCPUs (AMD EPYC, Intel Xeon).", "HSE06 single point, 4 runs (168 atoms): 451 to 754 s each on 16 vCPUs (AMD EPYC)."]}